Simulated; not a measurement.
{"formula": "Pb3SbCl3", "space_group": "P2_1/m", "property": "relaxed structure and formation energy", "method": {"name": "r²SCAN+rVV10", "program": "dft"}, "notes": ["The values with spin–orbit coupling rest on a further run, with no atom moved. All the others leave it out. In our tests on four compounds of Pb, formation energies lay 0.12 eV per atom below measured enthalpies on average without the coupling, and 0.03 below with it.", "The hull is built from a list of measured and predicted phases of these elements, in the same method. Most of those were relaxed by a learned potential and then loosely by DFT, which in a few left the potential's cell as it was.", "Without spin–orbit coupling, which lowers free atoms of Tl, Pb, Bi and Po, the cohesive energy is too high.", "A label such as Pb1 counts that element's sites, in the structure's order.", "The formation energy is relative to fcc Pb, rhombohedral Sb and Cl₂ molecules.", "Our list of phases has no other structure of this formula, so none was compared.", "Its two gaps alone don't show whether spin–orbit coupling has inverted the bands.", "Without spin–orbit coupling, the gap in r²SCAN+rVV10 of a compound of Pb, Bi or Po can be far wider than the real one, as it is in PbTe and Bi₂Te₃.", "With spin–orbit coupling a gap in r²SCAN+rVV10 is usually too narrow, unless the bands are inverted, so it needn't be nearer the real one than the gap without."], "structure": {"cell": {"a": 8.495, "b": 4.54, "c": 11.975, "beta": 101.47}, "sites": [["Pb", "2e", 0.0875, 0.25, 0.3788], ["Pb", "2e", 0.2184, 0.25, 0.9117], ["Pb", "2e", 0.5883, 0.25, 0.3564], ["Sb", "2e", 0.1648, 0.25, 0.6462], ["Cl", "2e", 0.0055, 0.25, 0.1155], ["Cl", "2e", 0.5584, 0.25, 0.1116], ["Cl", "2e", 0.655, 0.25, 0.607]], "relaxed_in": "r²SCAN+rVV10", "before_relaxation": {"source": "a calculated one from the Alexandria database", "space_group": "P2_1/m", "cell": {"a": 8.808, "b": 4.544, "c": 12.252, "beta": 98.44}, "sites": [["Pb", "2e", 0.0943, 0.25, 0.3791], ["Pb", "2e", 0.1973, 0.25, 0.8993], ["Pb", "2e", 0.6028, 0.25, 0.3594], ["Sb", "2e", 0.1527, 0.25, 0.6405], ["Cl", "2e", 0.0221, 0.25, 0.1208], ["Cl", "2e", 0.587, 0.25, 0.118], ["Cl", "2e", 0.6474, 0.25, 0.6034]]}}, "values": {"formation_energy_eV_per_atom": -0.899, "energy_above_hull_meV_per_atom": 58, "cohesive_energy_eV_per_atom": 3.19, "band_gap_eV": 0.9, "gap_is_direct": true, "least_direct_gap_eV": 0.9, "density_g_per_cm3": 6.23, "volume_Å3_per_atom": 32.33, "magnetic_order": "none", "formation_energy_with_spin_orbit_eV_per_atom": -0.816, "band_gap_with_spin_orbit_eV": 0.32, "least_direct_gap_with_spin_orbit_eV": 0.32, "dimensions_of_bonding": 3, "is_polar": false, "nearest_neighbours_Å": {"Pb–Cl": 2.89, "Pb–Sb": 3.1}, "neighbours": {"Pb1": "3 Cl (1 at 3.09 and 2 at 3.13 Å) and 3 Sb (2 at 3.10 and 1 at 3.14 Å)", "Pb2": "6 Cl at 2.94 to 3.36 Å and 1 Sb at 3.12 Å", "Pb3": "4 Cl (1 at 2.89, 1 at 2.94 and 2 at 3.16 Å) and 2 Sb at 3.10 Å [PbCl₄, with angles of 82, 92, 102 and 174°]", "Sb": "6 Pb (4 at 3.10, 1 at 3.12 and 1 at 3.14 Å) [octahedron, angles 84 to 94°]", "Cl1 and Cl2": "4 Pb at 2.89 to 3.36 Å", "Cl3": "5 Pb (1 at 2.94, 2 at 3.13 and 2 at 3.16 Å)"}, "lowest_mixture_of_other_formulas": [{"formula": "PbCl2", "space_group": "Pnma", "share_of_atoms": 0.643, "formation_energy_eV_per_atom": -1.464, "structure_is_from": "the Materials Project"}, {"formula": "Pb3Sb2", "space_group": "R-3m", "share_of_atoms": 0.357, "formation_energy_eV_per_atom": -0.044, "structure_is_from": "Alexandria"}], "energy_above_that_mixture_meV_per_atom": 58}, "notes_on_the_results": {"notes": ["DFT reaches this structure both by itself and after a learned potential has taken the relaxation's first steps. No distortion of lower symmetry was looked for, except any that an order of spins or orbitals brings, so the crystal may be unstable against one.", "Through its 3 Cl, Pb1 shares an edge with 1 Pb, and corners with 9 Pb (Pb–Cl–Pb 93 to 169°). Through its 6 Cl, Pb2 shares edges with 6 Pb, and corners with 6 Pb (Pb–Cl–Pb 97 to 135°). Through its 4 Cl, Pb3 shares edges with 3 Pb, and corners with 9 Pb (Pb–Cl–Pb 92 to 169°). That count leaves out Sb.", "No moments survive from a start with parallel spins.", "The band gap is direct, at a point near k = (0.1, 0, −0.15). The valence bands are as high at a point near k = (0.13, 0, −0.37), to within 0.01 eV. Here k is in the reciprocal axes of the conventional cell."], "on_the_method": {"known_error": "On compounds with a large volume per atom in our tests, it missed measured formation enthalpies by 0.06 eV per atom and volumes by 1.7% on average. Its competing phases and elements may have used any of our builds. Put on one zero, their energies agreed within 0.13 meV per atom in nine of ten, but about one magnetic run in fifty ended in another state."}}, "run_times": {"relaxation_and_ground_state": ["The learned potential PET-MAD, first guess at the structure, which DFT may not use (14 atoms): 14 s on 4 vCPUs (AMD EPYC).", "r²SCAN+rVV10 single point, 3 runs (14 atoms): from 15 s (18 k-points) to 33 s (24 k-points, spin-polarised) on 4 vCPUs (Intel Xeon), summing to 79 s.", "r²SCAN+rVV10 relaxation, 4 runs (14 atoms): from 11 s (24 k-points, 8 steps) to 21 s (18 k-points, 7 steps) on 16 vCPUs (Intel Xeon), summing to 59 s.", "r²SCAN+rVV10 single point with band energies, 2 runs (14 atoms, 24 k-points): 14 s (bands at 33 k-points) and 24 s (bands at 73 k-points) on 16 vCPUs.", "r²SCAN+rVV10 single point with band energies, 4 runs (14 atoms, 24 k-points): from 14 s (bands at 11 k-points) to 26 s (bands at 12 k-points) on 4 vCPUs (Intel Xeon), summing to 75 s.", "r²SCAN+rVV10+SOC single point with band energies, 2 runs (14 atoms, 18 k-points): 21 s (bands at 14 k-points) and 78 s (with a search for the band edges over many further k-points) on 16 vCPUs (Intel Xeon).", "Together these used 63 vCPU-minutes."]}}